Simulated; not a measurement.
{"formula": "CsRbSiSeS2", "space_group": "C2/m", "property": "orbital make-up of the electronic states", "method": {"name": "r²SCAN+rVV10, with Löwdin's projections of the states", "program": "our DFT code", "known_error": "In our tests on 61 crystals, our DFT code and VASP agreed within 0.05 eV on a centre and 1 point on a share nine times in ten, but another choice of orbitals often changes a share by 10 to 60% of itself, and typically moves a centre by 0.1 eV, or by 0.3 for an early metal's d and 0.7 for a metal's p."}, "notes": ["Our DFT code projects the states on free atoms' orbitals, made orthogonal by Löwdin's method, and our own script averages over energy, so counts and shares are approximate.", "A shell's centre is the mean energy of the middle 80% of its filled states, over all its element's atoms, and its marks are the means around their 10% and 90% points. Its count includes its share of the bonds, so a formally empty shell has one too.", "Energies are from the valence-band top, and states are counted down to −17 eV. A shell may have gaps between its marks, so its centre is a mean and needn't be a level. Weight in a distant band can pull a mark far out, and the centre too.", "The shares of the highest filled and the lowest empty state are means over any states that are degenerate with them. Those within 0.3 eV can differ, since a flatter band nearby can outweigh that state.", "The empty d shell of Cs isn't projected on, so the other atoms' shares take in part of that weight.", "These states are calculated without spin–orbit coupling, which would split Cs 5p, Rb 4p and Se 4p.", "The remaining notes are on the crystal's structure and ground state.", "The gap in r²SCAN+rVV10 is typically 20 to 30% too narrow, by our tests."], "caution": "Some of these results are doubtful; see the notes after them.", "values": {"filled_shells": {"Cs 5p": {"electrons_per_atom": 6.0, "centre_eV": -7.71, "lower_mark_eV": -7.8, "upper_mark_eV": -7.4}, "Rb 4p": {"electrons_per_atom": 6.0, "centre_eV": -10.2, "lower_mark_eV": -10.3, "upper_mark_eV": -10.1}, "Si 3p": {"electrons_per_atom": 2.2, "centre_eV": null, "lower_mark_eV": null, "upper_mark_eV": -2.5}, "Se 4p": {"electrons_per_atom": 4.9, "centre_eV": -1.03, "lower_mark_eV": -3.8, "upper_mark_eV": -0.1}, "S 3p": {"electrons_per_atom": 4.9, "centre_eV": -2.12, "lower_mark_eV": -5.4, "upper_mark_eV": -0.5}}, "shares_within_0.3_eV_of_the_valence_band_top_percent": {"Se 4p": 67, "S 3p": 29, "the rest": 3}, "shares_within_0.3_eV_of_the_conduction_band_bottom_percent": {"S 3p": 23, "Si 3p": 15, "Se 4p": 6, "the rest": 56}, "shares_of_the_highest_filled_state_percent": {"Se 4p": 84, "S 3p": 14, "the rest": 2}, "shares_of_the_lowest_empty_state_percent": {"S 3p": 21, "Si 3p": 16, "Se 4p": 4, "the rest": 60}}, "structure": {"cell": {"a": 13.646, "b": 7.028, "c": 9.939, "beta": 126.74}, "sites": [["Cs", "4i", 0.2111, 0, 0.8257], ["Rb", "4i", 0.425, 0, 0.6424], ["Si", "4i", 0.116, 0, 0.1774], ["Se", "4i", 0.1119, 0, 0.3971], ["S", "4g", 0, 0.23, 0], ["S", "4i", 0.2884, 0, 0.2322]], "relaxed_in": "r²SCAN+rVV10", "starting_structure": "a calculated one from the Open Quantum Materials Database"}, "ground_state": {"method": "r²SCAN+rVV10", "program": "our DFT code", "energy_above_hull_meV_per_atom": 0, "magnetic_order": "none"}, "notes_on_the_results": {"notes": ["Part of Si 3p lies far down, among the s bands, which pull its lower mark down to −12.6 eV, and can pull its centre too, which comes out at −6.21 eV, so neither is given as a value.", "The highest energy at which Cs 5p holds most of the states is −7.53 eV, and the next band begins 0.70 eV above that. The highest energy at which Rb 4p holds most of the states is −10.08 eV, and the next band begins 2.15 eV above that.", "The rest of the states lies in shells that aren't named, such as most elements' outer s, or in no orbital, as between the atoms. At the conduction-band bottom it is so large that the named shells are a poor description. Most metals' empty p shells aren't projected on, so their neighbours' counts and shares take in part of that weight."]}, "run_times": {"this_property": ["Our DFT code, r²SCAN+rVV10 single point with density of states (12 atoms, 5×5×5 k-mesh, 10×10×10 k-mesh for the density of states): 63 s on 16 vCPUs (Intel Xeon)."]}}